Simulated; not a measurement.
{"formula": "Cs2HgSn3S8", "space_group": "P2_12_12_1", "property": "the gap in a hybrid made for molecules, with unscreened exchange at long range", "method": {"name": "a long-range corrected hybrid, starting from the crystal as relaxed in r²SCAN+rVV10", "program": "dft", "settings": {"hybrid": "LC-wPBE"}, "run_in": "LC-ωPBE", "as_run": ["The DFT code calculated the crystal as relaxed in r²SCAN+rVV10, with no atom moved, in LC-ωPBE, which has no exact exchange at short range and 100% at long range, on PBE."], "in_general": "CAM-B3LYP (Yanai et al., 2004) and LC-ωPBE (Vydrov and Scuseria, 2006) lack a crystal's screening. Spin–orbit coupling and zero-point motion are left out. Allowing for those, in our tests CAM-B3LYP's gaps were 1 to 3 eV too wide in semiconductors and main-group oxides, and LC-ωPBE's 4 to 5, reaching 5 and 7 with partly filled d shells. CAM-B3LYP was within about 1 eV in alkali halides and alkaline-earth fluorides. The DFT code gives the levels and the moments. Our own scripts find the band edges, taking levels between the k-mesh's points from a like hybrid of shorter range."}, "notes": ["The DFT code calculated the crystal as relaxed in r²SCAN+rVV10, with no atom moved, in LC-ωPBE, which has no exact exchange at short range and 100% at long range, on PBE."], "values": {"band_gap_by_LC-ωPBE_in_eV": 7.49}, "structure": {"cell": {"a": 7.676, "b": 12.216, "c": 17.966}, "sites": [["Cs", "4a", 0.2353, 0.1836, 0.1594], ["Cs", "4a", 0.2468, 0.1297, 0.5515], ["Hg", "4a", 0.0262, 0.9956, 0.3488], ["Sn", "4a", 0.0147, 0.4787, 0.653], ["Sn", "4a", 0.2318, 0.4242, 0.9845], ["Sn", "4a", 0.2364, 0.4487, 0.322], ["S", "4a", 0.0059, 0.1013, 0.7385], ["S", "4a", 0.0018, 0.614, 0.5518], ["S", "4a", 0.0246, 0.8815, 0.2283], ["S", "4a", 0.0334, 0.8687, 0.4617], ["S", "4a", 0.2305, 0.8625, 0.8528], ["S", "4a", 0.2316, 0.6282, 0.1594], ["S", "4a", 0.2365, 0.6178, 0.9506], ["S", "4a", 0.2421, 0.6422, 0.3575]], "relaxed_in": "r²SCAN+rVV10", "starting_structure": "a measured one from the Crystallography Open Database"}, "notes_on_the_results": {"notes": ["Band gap (LC-ωPBE): 7.49 eV, direct, at Γ. r²SCAN+rVV10's own gap is 1.99 eV, and direct."]}, "run_times": {"this_calculation": ["LC-ωPBE single point (56 atoms, 4 k-points): 15 min on 32 vCPUs (Intel Xeon).", "The DFT code, double-range-separated hybrid single point with band energies (56 atoms, 4 k-points, bands at 6 k-points): 50 min on 32 vCPUs (AMD EPYC).", "Together these used 35 vCPU-hours."]}}